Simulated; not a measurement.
{"material": "amorphous SiO₂/largely crystalline HfO₂ with an oxide layer of 75% Al and 25% La", "family": "dipole layers between amorphous silica and largely crystalline hafnia", "design": {"dopant": "Al", "codopant": "La", "share": 25}, "added_cations_1e14_per_cm2": {"Al": 5.44, "La": 1.81}, "method": "Learned potentials made this structure. NEP89 quenched the two films, and PET-MAD relaxed them, and then, with every mass set to 25 u, melted the middle of the stack at 5000 K, held it at 3200 K for 4.5 ps, cooled it to 1400 K in 9 ps and then to 100 K, and relaxed it. r²SCAN at 500 eV (PAW, Γ point, dipole correction) then relaxed it for up to 12 steps, towards 0.12 eV/Å. Atoms tagged 0 stayed where the potentials put them, and those tagged 2 moved as one body. The undoped stacks' and crystalline oxides' values were calculated beforehand in the DFT code, with the same PAW files. A threshold shift is the vacuum step of a blank, which is the same stack with a layer of HfO₂, less this stack's.", "check_against_measurements": "This method missed its check: for six elements, differences between mean shifts were 0.32 V off, where 0.25 was allowed and predicting no change gives 0.44. That supports a large change's direction, and not its size. The other quantities are unchecked. Measured with Al alone, in other stacks: +40 mV for each 10¹⁴/cm² (Suarez-Segovia et al., IEEE Electron Device Letters), and +0.12 V for 0.56 nm of its oxide (Zheng et al., IEEE Transactions on Electron Devices, 2022).", "limits": "There is no silicon channel, gate metal or fixed charge, and the layer was put at the interface by hand. The potentials have no explicit long-range electrostatics. PET-MAD's energies favour large dipoles more than r²SCAN's do, so it probably exaggerates differences between layers. The slab's free faces can set its gap. The melt's height is fixed by an assumed volume for each oxide, which the added thickness mostly repeats.", "note": "This is one small glass. Its step scatters from glass to glass by 0.6 to 1.2 V, depending on the layer, so only the mean of many is a prediction. A state's shares are as the DFT code divides it among the atoms, and another division would give other shares.", "zero_of_the_shifts": "The blank only adds HfO₂ to HfO₂, which should shift nothing, yet its vacuum step lies 0.26 ± 0.05 V from that of the stack with no layer, for an unknown cause. So the zero of these shifts is unsure by about that much, and those from the blank were mostly more negative than the measured ones. This layer's mean shift is negative from the blank and positive from the stack with no layer, so the calculation doesn't show which way it moves a threshold.", "threshold_shift_of_all_cells_V": {"mean": -0.22, "standard_error": 0.081, "cells": 126, "mean_from_the_stack_with_no_layer": 0.052}, "r2SCAN": {"vacuum_step_hafnia_less_silica_eV": -0.577, "slab_gap_eV": 4.369, "highest_filled_state_shares": {"O": 0.96, "Si": 0.0, "Hf": 0.04, "Al": 0.0, "La": 0.0}, "lowest_empty_state_shares": {"O": 0.63, "Si": 0.11, "Hf": 0.07, "Al": 0.1, "La": 0.09}, "threshold_shift_V": -1.016, "largest_force_left_eV_per_angstrom": 0.167, "dopants": {"Al": {"effective_coordination_number": 4.24, "oxygen_bond_angstrom": 1.8, "share_of_its_oxygens_on_Si": 0.15, "share_of_its_oxygens_on_Hf": 0.75}, "La": {"effective_coordination_number": 6.15, "oxygen_bond_angstrom": 2.495, "share_of_its_oxygens_on_Si": 0.0, "share_of_its_oxygens_on_Hf": 0.93}}, "Si_O_Si_bridges": 46, "oxygens_on_one_Si": 4, "O_O_bonds": 0}, "structure_from_the_learned_potentials": {"cell_angstrom": [10.5, 10.5, 29.0], "elements": "O O O Si O O Si O O Si Si Si O O Si Si O Si O Si O Si Si Si O O Si O Si O O O Si Si O O Si O O Si O O Si O O O O O O O O O O Si O Si Si O O Si O O O O O O O O Si O O O O O O O Hf Hf Hf Hf Hf Hf O Hf O Hf O O O O Hf O Hf O O O Hf O O Hf O O O O O O Hf Hf O O O O Hf Hf O O O O O O O O O O Hf O O O O O Hf Hf Hf Hf O Hf O Hf O O O O O Hf Al La Al O O O O Al O O Al O O Al O O O La Al O", "tags": "10010000100000111011110111110010001010000100001011110011000110000111010121122221211111121222112222112211111121212121211121222121221122221212122111111111111111111111", "positions_angstrom": [[0.113, 3.038, 15.942], [1.394, 6.51, 7.623], [8.62, 4.161, 5.366], [0.414, 6.432, 11.104], [8.257, 10.079, 8.906], [5.277, 7.773, 5.838], [3.845, 8.242, 6.406], [9.301, 0.424, 6.804], [5.138, 8.328, 10.363], [4.896, 7.31, 9.116], [1.675, 0.043, 8.991], [8.517, 4.153, 8.494], [9.757, 8.275, 7.537], [2.667, 0.768, 7.954], [8.428, 10.149, 10.593], [6.935, 2.309, 11.268], [6.214, 4.569, 16.133], [6.628, 7.547, 6.692], [4.322, 5.942, 9.802], [2.783, 0.08, 11.975], [3.147, 1.614, 12.468], [7.626, 7.683, 12.551], [4.367, 3.67, 6.408], [4.787, 8.236, 11.956], [9.866, 0.212, 11.2], [10.03, 5.142, 11.6], [8.453, 4.911, 11.381], [0.184, 7.632, 12.105], [2.022, 5.938, 6.241], [6.277, 7.185, 8.258], [8.143, 8.722, 11.377], [3.202, 4.806, 6.274], [3.911, 0.792, 6.944], [8.727, 9.536, 7.455], [4.047, 2.197, 10.117], [3.847, 7.892, 8.009], [0.03, 0.434, 12.689], [3.892, 2.138, 5.986], [4.679, 3.568, 7.998], [0.535, 7.675, 8.344], [0.061, 2.708, 6.535], [7.991, 3.412, 11.882], [7.195, 4.681, 6.036], [7.486, 8.92, 6.624], [1.434, 8.998, 8.588], [0.747, 5.16, 5.524], [0.265, 1.836, 13.424], [3.81, 9.864, 6.163], [10.435, 7.003, 9.673], [6.514, 2.668, 9.737], [6.115, 8.147, 12.876], [1.459, 10.142, 12.765], [7.202, 4.192, 7.574], [10.064, 4.243, 6.185], [7.612, 6.134, 12.037], [3.481, 5.704, 11.19], [5.148, 2.332, 8.926], [7.341, 6.294, 5.975], [0.371, 0.977, 8.79], [4.111, 2.664, 11.668], [2.373, 0.062, 10.429], [2.702, 7.331, 5.651], [9.688, 4.899, 7.637], [8.979, 2.593, 8.61], [5.714, 4.137, 5.558], [1.917, 5.887, 10.932], [3.717, 4.222, 11.803], [8.17, 4.958, 9.812], [9.943, 1.676, 7.659], [3.959, 6.865, 12.221], [5.21, 1.019, 7.94], [3.981, 9.576, 12.345], [9.852, 0.723, 23.634], [0.782, 1.56, 18.5], [7.856, 9.753, 18.128], [1.103, 3.116, 21.618], [2.855, 4.534, 22.1], [1.102, 1.871, 23.206], [8.108, 7.116, 23.209], [9.875, 5.642, 18.058], [6.355, 4.535, 22.099], [6.534, 0.419, 17.031], [2.908, 8.377, 16.244], [7.906, 8.238, 19.462], [0.781, 7.149, 17.514], [1.56, 2.131, 15.191], [6.285, 9.411, 20.078], [8.114, 8.365, 21.627], [6.252, 1.894, 15.629], [1.104, 5.644, 21.819], [9.855, 9.78, 22.112], [1.106, 8.365, 21.626], [2.677, 0.394, 18.24], [9.351, 5.694, 16.018], [9.858, 8.412, 23.589], [2.854, 8.414, 23.582], [8.104, 1.869, 23.204], [2.852, 3.166, 23.574], [9.74, 7.038, 19.542], [6.345, 5.578, 17.941], [9.853, 3.165, 23.58], [4.603, 0.395, 21.815], [8.617, 0.94, 16.381], [3.082, 3.647, 15.314], [0.87, 7.7, 14.83], [2.862, 7.118, 19.221], [4.596, 8.23, 19.509], [1.248, 3.233, 19.512], [4.606, 5.648, 21.811], [2.909, 4.3, 20.043], [6.352, 3.165, 23.57], [1.082, 4.577, 18.038], [2.852, 9.782, 22.108], [4.738, 3.019, 16.309], [2.859, 5.971, 23.628], [6.434, 4.106, 19.877], [8.106, 0.392, 21.82], [8.506, 7.618, 13.978], [8.478, 1.812, 19.092], [3.123, 1.466, 16.578], [2.854, 0.725, 23.63], [9.804, 9.614, 19.946], [1.102, 0.393, 21.821], [4.601, 3.122, 21.616], [6.353, 9.783, 22.108], [6.279, 6.912, 19.583], [6.356, 5.972, 23.627], [4.494, 9.723, 18.019], [8.11, 3.116, 21.618], [8.106, 5.645, 21.816], [9.58, 0.417, 18.395], [4.569, 3.131, 19.532], [4.602, 1.871, 23.2], [4.607, 7.118, 23.206], [9.854, 5.97, 23.632], [9.855, 4.531, 22.104], [3.0, 1.85, 19.552], [1.106, 7.117, 23.21], [7.851, 7.059, 17.516], [6.357, 8.414, 23.58], [2.801, 9.557, 19.981], [4.605, 8.37, 21.624], [6.351, 0.725, 23.628], [1.12, 8.126, 19.438], [9.658, 10.414, 15.413], [2.734, 5.956, 16.916], [1.099, 8.648, 16.294], [8.162, 4.378, 18.049], [9.565, 8.852, 16.199], [5.939, 9.477, 15.87], [7.404, 0.766, 11.207], [10.282, 8.174, 13.653], [5.624, 2.446, 12.215], [1.094, 9.567, 17.968], [4.584, 8.644, 16.56], [4.959, 7.093, 17.37], [5.388, 1.902, 18.082], [8.703, 7.332, 15.91], [0.868, 0.199, 15.678], [4.461, 4.39, 17.93], [9.626, 9.946, 13.681], [8.363, 3.463, 15.71], [8.17, 3.418, 19.68], [9.848, 4.171, 19.952]]}, "structure_after_r2SCAN": {"cell_angstrom": [10.5, 10.5, 29.0], "elements": "O O O Si O O Si O O Si Si Si O O Si Si O Si O Si O Si Si Si O O Si O Si O O O Si Si O O Si O O Si O O Si O O O O O O O O O O Si O Si Si O O Si O O O O O O O O Si O O O O O O O Hf Hf Hf Hf Hf Hf O Hf O Hf O O O O Hf O Hf O O O Hf O O Hf O O O O O O Hf Hf O O O O Hf Hf O O O O O O O O O O Hf O O O O O Hf Hf Hf Hf O Hf O Hf O O O O O Hf Al La Al O O O O Al O O Al O O Al O O O La Al O", "tags": "10010000100000111011110111110010001010000100001011110011000110000111010121122221211111121222112222112211111121212121211121222121221122221212122111111111111111111111", "positions_angstrom": [[-0.623, 3.36, 15.51], [1.394, 6.51, 7.623], [8.62, 4.161, 5.366], [0.41, 6.459, 11.152], [8.257, 10.079, 8.906], [5.277, 7.773, 5.838], [3.845, 8.242, 6.406], [9.301, 0.424, 6.804], [5.075, 8.35, 10.35], [4.896, 7.31, 9.116], [1.675, 0.043, 8.991], [8.517, 4.153, 8.494], [9.757, 8.275, 7.537], [2.667, 0.768, 7.954], [8.419, 10.134, 10.557], [6.936, 2.297, 11.254], [5.494, 5.042, 15.904], [6.628, 7.547, 6.692], [4.312, 5.946, 9.8], [2.706, 0.104, 12.005], [3.126, 1.626, 12.448], [7.532, 7.697, 12.44], [4.367, 3.67, 6.408], [4.699, 8.25, 11.936], [9.889, 0.14, 11.072], [9.984, 5.193, 11.631], [8.424, 4.92, 11.377], [0.224, 7.626, 12.206], [2.022, 5.938, 6.241], [6.277, 7.185, 8.258], [8.095, 8.685, 11.265], [3.202, 4.806, 6.274], [3.911, 0.792, 6.944], [8.727, 9.536, 7.455], [4.043, 2.193, 10.101], [3.847, 7.892, 8.009], [-0.044, 0.5, 12.57], [3.892, 2.138, 5.986], [4.679, 3.568, 7.998], [0.535, 7.675, 8.344], [0.061, 2.708, 6.535], [7.966, 3.423, 11.858], [7.195, 4.681, 6.036], [7.486, 8.92, 6.624], [1.434, 8.998, 8.588], [0.747, 5.16, 5.524], [0.182, 1.976, 13.104], [3.81, 9.864, 6.163], [10.461, 7.049, 9.712], [6.523, 2.652, 9.719], [6.046, 8.183, 12.814], [1.366, 10.194, 12.794], [7.202, 4.192, 7.574], [10.064, 4.243, 6.185], [7.521, 6.124, 11.998], [3.461, 5.69, 11.182], [5.148, 2.332, 8.926], [7.341, 6.294, 5.975], [0.371, 0.977, 8.79], [4.106, 2.647, 11.655], [2.329, 0.065, 10.447], [2.702, 7.331, 5.651], [9.688, 4.899, 7.637], [8.979, 2.593, 8.61], [5.714, 4.137, 5.558], [1.889, 5.848, 10.942], [3.745, 4.215, 11.785], [8.178, 4.972, 9.8], [9.943, 1.676, 7.659], [3.899, 6.869, 12.212], [5.21, 1.019, 7.94], [3.869, 9.556, 12.357], [9.04, 1.14, 23.473], [-0.02, 1.984, 18.274], [7.094, 10.146, 17.897], [0.29, 3.533, 21.457], [2.043, 4.95, 21.939], [0.29, 2.287, 23.045], [7.296, 7.532, 23.048], [9.106, 6.019, 18.034], [5.542, 4.951, 21.938], [5.741, 0.873, 16.883], [2.104, 9.392, 16.572], [7.133, 8.698, 19.3], [0.006, 7.57, 17.476], [0.967, 2.533, 14.986], [5.539, 9.855, 19.943], [7.302, 8.781, 21.466], [5.571, 2.373, 15.485], [0.292, 6.06, 21.658], [9.043, 10.196, 21.951], [0.294, 8.782, 21.465], [1.84, 0.734, 17.917], [8.765, 6.002, 15.973], [9.046, 8.828, 23.428], [2.042, 8.83, 23.421], [7.292, 2.285, 23.043], [2.04, 3.583, 23.414], [8.932, 7.475, 19.452], [5.544, 6.097, 17.653], [9.041, 3.581, 23.419], [3.791, 0.812, 21.655], [7.949, 1.252, 16.122], [2.368, 4.117, 15.128], [0.65, 7.973, 14.962], [2.115, 7.564, 19.078], [3.818, 8.741, 19.372], [0.498, 3.598, 19.338], [3.794, 6.064, 21.65], [2.11, 4.714, 19.878], [5.539, 3.581, 23.409], [0.307, 4.947, 17.871], [2.04, 10.198, 21.948], [4.041, 3.507, 16.136], [2.047, 6.387, 23.467], [5.623, 4.53, 19.771], [7.294, 0.808, 21.659], [8.375, 7.737, 13.85], [7.632, 2.302, 18.771], [2.47, 1.916, 16.38], [2.041, 1.142, 23.47], [8.903, 10.081, 19.822], [0.289, 0.81, 21.66], [3.789, 3.538, 21.455], [5.541, 10.199, 21.947], [5.451, 7.404, 19.295], [5.543, 6.388, 23.466], [3.975, 10.28, 17.943], [7.297, 3.533, 21.457], [7.294, 6.061, 21.655], [8.777, 0.838, 18.222], [3.779, 3.591, 19.346], [3.79, 2.288, 23.039], [3.795, 7.534, 23.045], [9.042, 6.386, 23.471], [9.043, 4.948, 21.943], [2.245, 2.277, 19.212], [0.293, 7.533, 23.05], [7.14, 7.491, 17.269], [5.544, 8.83, 23.419], [2.002, 10.011, 19.765], [3.793, 8.786, 21.463], [5.539, 1.141, 23.468], [0.35, 8.543, 19.335], [9.058, 10.764, 15.202], [1.897, 6.397, 16.736], [0.349, 9.125, 16.311], [7.324, 4.888, 17.95], [8.978, 9.165, 15.929], [5.071, 10.064, 15.608], [7.436, 0.764, 11.216], [10.134, 8.313, 13.653], [5.621, 2.412, 12.188], [0.104, 10.012, 17.935], [3.83, 9.229, 16.455], [4.128, 7.564, 16.983], [4.7, 2.451, 17.892], [8.154, 7.62, 15.778], [0.224, 0.602, 15.632], [3.694, 4.889, 17.73], [9.441, 10.109, 13.53], [7.646, 3.785, 15.714], [7.327, 3.853, 19.524], [9.045, 4.574, 19.775]]}, "run_times": ["melt and quench of 2 cells with the learned potential PET-MAD, 64 runs (164 atoms): 3,128 to 5,920 s each on 4 vCPUs (AMD EPYC).", "r²SCAN relaxation, 128 runs (164 atoms): 128 to 1,549 s each on 16 vCPUs (AMD EPYC, Intel Xeon).", "HSE06 single point, 4 runs (164 atoms): 584 to 747 s each on 16 vCPUs (Intel Xeon)."]}